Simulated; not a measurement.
{"formula": "Cu2Se", "space_group": "C2/m", "property": "plasma frequency and Fermi velocity", "method": {"name": "r²SCAN+rVV10", "program": "The DFT code and BoltzTraP2 26.3.1", "known_error": "In our tests on 28 metals, its plasma frequencies missed the measured ones by 13% in the median and were mostly too high, most of all in the magnets Fe and FeSn, at 1.7 and 2.6 times the measured."}, "notes": ["BoltzTraP2 interpolated the bands from 608 irreducible k-points. The sums over the Fermi surface are at 300 K, without spin–orbit coupling. The plasma frequency is Drude's, unscreened. All electrons are taken to have one mean free path λ, which isn't calculated. Correlations that make electrons heavier are left out."], "values": {"plasma_frequency_eV": 2.25, "rms_fermi_velocity_1e5_m_per_s": 4.81, "resistivity_times_mean_free_path_1e-16_ohm_m2": 50.5, "lowest_plasma_frequency_eV": 1.53, "highest_plasma_frequency_eV": 2.55, "resistivity_times_mean_free_path_along_best_axis_1e-16_ohm_m2": 33.9, "resistivity_times_mean_free_path_along_worst_axis_1e-16_ohm_m2": 104}, "structure": {"cell": {"a": 7.567, "b": 3.801, "c": 7.023, "beta": 104.84}, "sites": [["Cu", "4i", 0.0848, 0, 0.1933], ["Cu", "4i", 0.3619, 0, 0.0635], ["Se", "4i", 0.1981, 0, 0.709]], "relaxed_in": "r²SCAN+rVV10", "starting_structure": "a calculated one from the Alexandria database"}, "ground_state": {"method": "r²SCAN+rVV10", "program": "dft", "energy_above_hull_meV_per_atom": 52, "magnetic_order": "none"}, "notes_on_the_results": {"notes": ["The plasma frequency is 2.55 eV along b, 2.52 at 9° from [101] and 1.53 at 13° from [10−1], with a root mean square of 2.25. On their own k-mesh, these sums have 0.14 states per eV and atom at the Fermi level.", "The resistivity times λ is 33.9 × 10⁻¹⁶ Ω m² along b, 49.2 at 19° from the normal to the bc plane and 104 at 19° from c, with a harmonic mean of 50.5."]}, "run_times": {"this_property": ["r²SCAN+rVV10 single point with band energies, 3 runs (6 atoms, 500 k-points): from 6 s (bands at 209 k-points) to 11 s (bands at 608 k-points) on 16 vCPUs (AMD EPYC), summing to 23 s.", "BoltzTraP2, band interpolation and Boltzmann transport, 2 runs (6 atoms, 4 bands): 4 s (209 irreducible k-points) and 6 s (608 irreducible k-points) on 4 vCPUs.", "Together these used 6.8 vCPU-minutes."]}}